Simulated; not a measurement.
{"formula": "AgCuIn2Te2Se2", "space_group": "C2", "property": "Seebeck coefficient against doping and temperature", "of": {"carriers": "electrons"}, "method": {"name": "Boltzmann equation at a constant relaxation time, on r²SCAN's bands with spin–orbit coupling and without rVV10", "program": "The DFT code and BoltzTraP2 26.3.1", "known_error": "In our tests on six undoped semimetals at 300 K, it had the wrong sign in four, and missed the measured coefficients by 9 to 177 μV/K. In later tests with the DFT code on ScAs and WSi₂, whose bands overlap by over 1 eV, it had the right signs, and missed their small coefficients by up to 7 μV/K. In our tests on 18 doped crystals with gaps under 1 eV in r²SCAN, it missed 76 measured coefficients by 24 μV/K in the median, and nine in ten by under 100."}, "notes": ["BoltzTraP2 interpolated the bands from 185 k-points that symmetry leaves distinct, and misses further points near the edges by about 2 meV.", "The undoped values hang on the gap, and the coefficient above all on the assumption that electrons and holes have the same relaxation time. At 300 K they hold only for a perfect crystal, since a real one's defects can outnumber so few carriers.", "Each mass is that of one parabolic band with as many electrons and the same conductivity or Seebeck coefficient. Those are of the electrons alone, and count the undoped crystal's own among them.", "The values without an axis are for grains of all orientations side by side. In so low a symmetry the axes are the conductivity's principal ones, which are found anew at each doping and temperature.", "While one sign of carrier conducts, the coefficient depends on how the relaxation time changes with energy, and not on its length. The second set of values has scattering in proportion to the density of states, which in doped crystals missed measurements by more, nearly always falling short, and sometimes had the wrong sign.", "Doping only moves the Fermi level in the static crystal's bands, which is crude at 10²¹ per cm³. Phonon drag and polarons are left out, and whether the crystal can be so doped or so heated isn't calculated.", "The remaining notes are on the crystal's structure and ground state.", "The ground state's two gaps alone don't show whether spin–orbit coupling has inverted the bands.", "r²SCAN+rVV10 puts Cu's and Ag's filled d levels too high, so such a compound's gap is typically 0.6 to 1.1 eV too narrow, and can close.", "With spin–orbit coupling a gap in r²SCAN+rVV10 is usually too narrow, unless the bands are inverted, so it needn't be nearer the real one than the gap without."], "caution": "Some of these results are doubtful; see the notes after them.", "structure": {"cell": {"a": 8.601, "b": 12.203, "c": 6.131, "beta": 134.63}, "sites": [["Ag", "2a", 0, 0, 0], ["Cu", "2b", 0, 0.2774, 0.5], ["In", "2a", 0, 0.5085, 0], ["In", "2b", 0, 0.7693, 0.5], ["Te", "4c", 0.2244, 0.1469, 0.961], ["Se", "4c", 0.2337, 0.384, 0.4908]], "relaxed_in": "r²SCAN+rVV10", "starting_structure": "a calculated one from the Materials Project"}, "values": {"net_doping_per_cm3": [1e+18, 1e+19, 1e+20, 1e+21], "seebeck_coefficient_microvolt_per_K": {"300 K": [-122, -48, null, null], "600 K": [-138, -95, null, null], "900 K": [-105, -123, null, null]}, "seebeck_coefficient_with_scattering_by_density_of_states_microvolt_per_K": {"300 K": [-52, -3, null, null], "600 K": [-84, -16, null, null], "900 K": [-69, -35, null, null]}, "seebeck_coefficient_by_axis_microvolt_per_K": {"best conducting": {"300 K": [-120, -47, null, null], "600 K": [-133, -94, null, null], "900 K": [-101, -122, null, null]}, "second": {"300 K": [-123, -48, null, null], "600 K": [-138, -95, null, null], "900 K": [-105, -122, null, null]}, "third": {"300 K": [-122, -48, null, null], "600 K": [-142, -95, null, null], "900 K": [-110, -124, null, null]}}, "conductivity_over_relaxation_time_1e18_per_ohm_m_s": {"300 K": [0.45, 2.6, null, null], "600 K": [0.66, 2.4, null, null], "900 K": [1.5, 2.4, null, null]}, "conductivity_over_relaxation_time_by_axis_1e18_per_ohm_m_s": {"best conducting": {"300 K": [0.49, 2.7, null, null], "600 K": [0.71, 2.5, null, null], "900 K": [1.6, 2.6, null, null]}, "second": {"300 K": [0.44, 2.5, null, null], "600 K": [0.64, 2.3, null, null], "900 K": [1.4, 2.4, null, null]}, "third": {"300 K": [0.43, 2.5, null, null], "600 K": [0.63, 2.3, null, null], "900 K": [1.4, 2.3, null, null]}}, "undoped_seebeck_coefficient_microvolt_per_K": {"300 K": -208, "600 K": -123, "900 K": -98}, "undoped_seebeck_coefficient_with_scattering_by_density_of_states_microvolt_per_K": {"300 K": -205, "600 K": -103, "900 K": -73}, "undoped_seebeck_coefficient_by_axis_microvolt_per_K": {"best conducting": {"300 K": -185, "600 K": -114, "900 K": -93}, "second": {"300 K": -212, "600 K": -123, "900 K": -97}, "third": {"300 K": -230, "600 K": -134, "900 K": -105}}, "undoped_conductivity_over_relaxation_time_1e18_per_ohm_m_s": {"300 K": 0.057, "600 K": 0.53, "900 K": 1.4}, "undoped_conductivity_over_relaxation_time_by_axis_1e18_per_ohm_m_s": {"best conducting": {"300 K": 0.063, "600 K": 0.57, "900 K": 1.5}, "second": {"300 K": 0.054, "600 K": 0.51, "900 K": 1.4}, "third": {"300 K": 0.053, "600 K": 0.5, "900 K": 1.3}}, "undoped_carriers_of_each_sign_per_cm3": {"300 K": 9.3e+16, "600 K": 1.4e+18, "900 K": 5.1e+18}, "fermi_level_above_the_conduction_band_bottom_eV": {"300 K": [0.07, 0.24, null, null], "600 K": [0.07, 0.22, null, null], "900 K": [0.12, 0.2, null, null]}, "conductivity_mass_in_electron_masses": {"300 K": [0.063, 0.11, null, null], "600 K": [0.084, 0.12, null, null], "900 K": [0.12, 0.14, null, null]}, "seebeck_mass_in_electron_masses": {"300 K": [0.046, 0.075, null, null], "600 K": [0.059, 0.079, null, null], "900 K": [0.08, 0.092, null, null]}, "highest_power_factor_over_relaxation_time_1e10_W_per_m_K2_s": {"300 K": 0.67, "600 K": 2.8, "900 K": 7.2}, "doping_at_that_power_factor_per_cm3": {"300 K": 1e+18, "600 K": 7e+19, "900 K": 8e+19}, "seebeck_coefficient_at_that_power_factor_microvolt_per_K": {"300 K": -116, "600 K": -57, "900 K": -87}, "with_a_coefficient_of_at_least_100_microvolt_per_K": {"highest_power_factor_over_relaxation_time_1e10_W_per_m_K2_s": {"600 K": 2.1, "900 K": 5.2}, "doping_at_that_power_factor_per_cm3": {"600 K": 8e+18, "900 K": 3e+19}, "seebeck_coefficient_at_that_power_factor_microvolt_per_K": {"600 K": -101, "900 K": -100}}, "gap_of_these_bands_eV": 0.14}, "ground_state": {"method": "r²SCAN+rVV10", "program": "dft", "energy_above_hull_meV_per_atom": 26, "magnetic_order": "none"}, "notes_on_the_results": {"notes": ["The undoped crystal's own electrons and holes change the coefficient by 10 μV/K or more up to 10¹⁸ per cm³ at 600 K and up to 10¹⁹ at 900 K, and the second set's often at heavier doping and lower temperature too. Those values hang on the gap, and on giving electrons and holes the same relaxation time. r²SCAN usually makes a gap too narrow. HSE06 gives these bands a gap of 0.65 eV.", "The bands have a gap of 0.14 eV, against a gap of 0.26 eV without spin–orbit coupling. A narrow gap or an overlap can change much with the method, and these results with it.", "Within 0.3 eV of their bottom, the conduction bands have minima at Γ (one valley).", "A null Seebeck coefficient at one doping is where the Fermi level would lie over 0.5 eV beyond the gap, which wasn't calculated.", "The highest power factor is sought among the dopings of 10¹⁷ to 10²¹ per cm³ that give the coefficient the carriers' own sign, and leave the Fermi level within 0.5 eV of the gap. At 600 and 900 K it is still rising at one of those limits. At 600 and 900 K its coefficient is under 100 μV/K in size, so the carriers' own conduction of heat would leave a poor thermoelectric."]}, "run_times": {"this_property": ["r²SCAN single point (8 atoms, 36 k-points): 9 s on 4 vCPUs (Intel Xeon Platinum 8488C).", "r²SCAN single point (8 atoms, 189 k-points): 3 s on one H100 GPU.", "r²SCAN single point with band energies, 2 runs (8 atoms, 96 k-points): 17 s (bands at 5 k-points) and 49 s (bands at 171 k-points) on 4 vCPUs (Intel Xeon 6975P-C).", "r²SCAN single point with band energies (8 atoms, 96 k-points, bands at 5 k-points): 3 s on one H100 GPU.", "r²SCAN+SOC single point with band energies, 2 runs (8 atoms, 75 k-points): 35 s (bands at 95 k-points) and 46 s (bands at 64 k-points) on 16 vCPUs.", "r²SCAN+SOC single point with band energies, 2 runs (8 atoms, 75 k-points): 37 s (bands at 5 k-points) and 94 s (bands at 45 k-points) on 4 vCPUs.", "BoltzTraP2, band interpolation and Boltzmann transport (8 atoms, 12 bands, 185 irreducible k-points): 25 s on 4 vCPUs (AMD EPYC).", "BoltzTraP2, band interpolation and search for valleys (8 atoms, 12 bands, 185 irreducible k-points): 17 s on 4 vCPUs (AMD EPYC).", "Together these used 38 vCPU-minutes and 6 s of an H100."]}}